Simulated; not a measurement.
{"series": "Knocking O, kicked with any ligands of its own, off α-cristobalite SiO₂, along the normal", "what_changes": "the face and its ending, and with them the slab", "about": "These values are gathered from the members' own records, and the series may have further members that aren't given here. A pair of members is compared in the methods that have both. The methods disagree on it if two put it in opposite orders, each by more than any stated margin, and it's otherwise too close to tell if one is within that margin. Signs are counted likewise. A percentage is null where the mean size is within the margin. Agreement between methods doesn't show that they're right.", "quantities": [{"quantity": "the least kick that takes it off, in eV", "methods_and_checks": ["Molecular dynamics in r²SCAN in VASP, on few k-points, with each threshold found to within 3%. Where surfaces are compared, each has one site, chosen for its few bonds to the host, and beside a foreign atom if any is. It needn't be the easiest site. A group's atoms all get the same velocity, and the threshold for a recoil of just one of them could be quite different. A sample was searched again in other functionals. Three thresholds in r²SCAN were checked against electron-beam damage. A threshold's largest part is the energy to free an atom, which was checked by 24 elements' cohesive energies, without zero-point or spin–orbit terms. In r²SCAN those are a mean of 0.36 eV (6%) off, and the differences between elements 0.51 eV (25%), of which 94% have the right sign. The three thresholds meet the marks that were set beforehand, and those differences miss theirs, of 20%. Neither check has a surface of this sort, so it's unchecked."], "members": [{"member": "a rearranged form of α-cristobalite SiO₂(101) with NH₂: O from atom 48, with 2 bonds to Si", "r²SCAN": 11.7}, {"member": "α-cristobalite SiO₂(101) with 2.4 OSiMe₃ and 2.4 OH per nm²: OH from atom 97, with 1 bond to Si", "r²SCAN": 7.21}, {"member": "α-cristobalite SiO₂(101) with 4.9 Cl per nm²: O from atom 84, with 2 bonds to Si", "r²SCAN": 11.0}, {"member": "α-cristobalite SiO₂(101) with 4.9 F per nm²: O from atom 84, with 2 bonds to Si", "r²SCAN": 11.6}, {"member": "α-cristobalite SiO₂(101) with 4.9 OCH₃ per nm²: O(CH₃) from atom 116, with 1 bond to Si", "r²SCAN": 7.04}, {"member": "α-cristobalite SiO₂(101) with 4.9 Si–CH₃ per nm²: O from atom 84, with 2 bonds to Si", "r²SCAN": 11.6}, {"member": "α-cristobalite SiO₂(101) with 4.9 Si–H per nm²: O from atom 84, with 2 bonds to Si", "r²SCAN": 12.2}, {"member": "α-cristobalite SiO₂(101) with 4.9 single silanols per nm²: OH from atom 104, with 1 bond to Si", "r²SCAN": 7.14}]}, {"quantity": "the frozen removal energy, in eV", "methods_and_checks": ["In VASP, on few k-points. The energy to take the kicked atoms far away with every atom frozen, theirs and the slab's, as single points on the r²SCAN structure. The slab and the free atoms are each neutral, and each the lowest that a few starting spins led to. The other methods start from r²SCAN's electronic states, and only rVV10 has long-range dispersion. Nothing relaxes, so it's more than a desorption energy. It can't be measured."], "members": [{"member": "a rearranged form of α-cristobalite SiO₂(101) with NH₂: O from atom 48, with 2 bonds to Si", "r²SCAN": 9.48, "r²SCAN+rVV10": 9.54, "PBEsol": 9.66, "RPBE": 8.74, "HSE06": 9.26}, {"member": "α-cristobalite SiO₂(101) with 2.4 OSiMe₃ and 2.4 OH per nm²: OH from atom 97, with 1 bond to Si", "r²SCAN": 6.01, "r²SCAN+rVV10": 6.11, "PBEsol": 6.29, "RPBE": 5.58, "HSE06": 5.94}, {"member": "α-cristobalite SiO₂(101) with 4.9 Cl per nm²: O from atom 84, with 2 bonds to Si", "r²SCAN": 9.39, "r²SCAN+rVV10": 9.45, "PBEsol": 9.56, "RPBE": 8.63, "HSE06": 9.16}, {"member": "α-cristobalite SiO₂(101) with 4.9 F per nm²: O from atom 84, with 2 bonds to Si", "r²SCAN": 9.5, "r²SCAN+rVV10": 9.56, "PBEsol": 9.66, "RPBE": 8.74, "HSE06": 9.27}, {"member": "α-cristobalite SiO₂(101) with 4.9 OCH₃ per nm²: O(CH₃) from atom 116, with 1 bond to Si", "r²SCAN": 5.42, "r²SCAN+rVV10": 5.58, "PBEsol": 5.58, "RPBE": 4.85, "HSE06": 5.34}, {"member": "α-cristobalite SiO₂(101) with 4.9 Si–CH₃ per nm²: O from atom 84, with 2 bonds to Si", "r²SCAN": 9.51, "r²SCAN+rVV10": 9.58, "PBEsol": 9.7, "RPBE": 8.77, "HSE06": 9.29}, {"member": "α-cristobalite SiO₂(101) with 4.9 Si–H per nm²: O from atom 84, with 2 bonds to Si", "r²SCAN": 9.51, "r²SCAN+rVV10": 9.57, "PBEsol": 9.7, "RPBE": 8.79, "HSE06": 9.29}, {"member": "α-cristobalite SiO₂(101) with 4.9 single silanols per nm²: OH from atom 104, with 1 bond to Si", "r²SCAN": 6.15, "r²SCAN+rVV10": 6.22, "PBEsol": 6.46, "RPBE": 5.73, "HSE06": 6.1}], "agreement": {"margin": 0.1, "all methods": {"on_each_member's_sign": {"agree": 8, "disagree": 0}, "on_each_pair's_order": {"agree": 20, "disagree": 0, "too_close_to_tell": 8}}, "r²SCAN+rVV10 against r²SCAN": {"on_each_member's_sign": {"agree": 8, "disagree": 0}, "on_each_pair's_order": {"agree": 21, "disagree": 0, "too_close_to_tell": 7}, "mean_difference": 0.08, "mean_absolute_difference_as_percent_of_the_mean_size": 1.0, "mean_absolute_difference_in_changes_between_members_as_percent_of_their_mean_size": 1.7}, "PBEsol against r²SCAN": {"on_each_member's_sign": {"agree": 8, "disagree": 0}, "on_each_pair's_order": {"agree": 20, "disagree": 0, "too_close_to_tell": 8}, "mean_difference": 0.205, "mean_absolute_difference_as_percent_of_the_mean_size": 2.5, "mean_absolute_difference_in_changes_between_members_as_percent_of_their_mean_size": 3.1}, "RPBE against r²SCAN": {"on_each_member's_sign": {"agree": 8, "disagree": 0}, "on_each_pair's_order": {"agree": 21, "disagree": 0, "too_close_to_tell": 7}, "mean_difference": -0.643, "mean_absolute_difference_as_percent_of_the_mean_size": 7.9, "mean_absolute_difference_in_changes_between_members_as_percent_of_their_mean_size": 8.1}, "HSE06 against r²SCAN": {"on_each_member's_sign": {"agree": 8, "disagree": 0}, "on_each_pair's_order": {"agree": 21, "disagree": 0, "too_close_to_tell": 7}, "mean_difference": -0.165, "mean_absolute_difference_as_percent_of_the_mean_size": 2.0, "mean_absolute_difference_in_changes_between_members_as_percent_of_their_mean_size": 4.4}}}]}